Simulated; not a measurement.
{"formula": "Ba3Pt2Au3", "space_group": "Cmcm", "property": "plasma frequency and Fermi velocity", "method": {"name": "r²SCAN", "program": "The DFT code and BoltzTraP2 26.3.1", "known_error": "In our tests on 28 metals, its plasma frequencies missed the measured ones by 13% in the median and were mostly too high, most of all in the magnets Fe and FeSn, at 1.7 and 2.6 times the measured."}, "notes": ["BoltzTraP2 interpolated the bands from 4014 irreducible k-points. The sums over the Fermi surface are at 300 K, without spin–orbit coupling. The plasma frequency is Drude's, unscreened. All electrons are taken to have one mean free path λ, which isn't calculated. Correlations that make electrons heavier are left out."], "structure": {"cell": {"a": 4.619, "b": 11.734, "c": 17.065}, "sites": [["Ba", "4c", 0, 0.0925, 0.25], ["Ba", "8f", 0, 0.3684, 0.0876], ["Pt", "8f", 0, 0.3353, 0.6186], ["Au", "4c", 0, 0.8044, 0.25], ["Au", "8f", 0, 0.0833, 0.056]], "relaxed_in": "r²SCAN", "starting_structure": "a calculated one from the Alexandria database"}, "values": {"plasma_frequency_eV": 2.3, "rms_fermi_velocity_1e5_m_per_s": 5.13, "resistivity_times_mean_free_path_1e-16_ohm_m2": 49.9, "lowest_plasma_frequency_eV": 1.55, "highest_plasma_frequency_eV": 2.78, "resistivity_times_mean_free_path_along_best_axis_1e-16_ohm_m2": 32.1, "resistivity_times_mean_free_path_along_worst_axis_1e-16_ohm_m2": 107}, "ground_state": {"method": "r²SCAN", "program": "dft", "energy_above_hull_meV_per_atom": 57, "magnetic_order": "none"}, "notes_on_the_results": {"notes": ["The plasma frequency is 2.78 eV along a, 2.40 along c and 1.55 along b, with a root mean square of 2.30. On their own k-mesh, these sums have 0.22 states per eV and atom at the Fermi level.", "The resistivity times λ is 32.1 × 10⁻¹⁶ Ω m² along a, 51.0 along c and 107 along b, with a harmonic mean of 49.9."]}, "run_times": {"this_property": ["r²SCAN single point with band energies, 17 runs (16 atoms, 120 k-points): from 19 s (bands at 42 k-points) to 2.2 min (bands at 320 k-points) on 16 vCPUs, summing to 18 min.", "BoltzTraP2, band interpolation and Boltzmann transport, 5 runs (16 atoms, 6 bands): from 3 s (42 irreducible k-points) to 10 s (1,455 irreducible k-points) on 4 vCPUs (Intel Xeon), summing to 25 s.", "BoltzTraP2, band interpolation and Boltzmann transport (16 atoms, 6 bands, 4,014 irreducible k-points): 1.8 min on 32 vCPUs (AMD EPYC).", "Together these used 5.8 vCPU-hours."]}}